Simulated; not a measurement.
{"formula": "NaTiSi2O6", "space_group": "P-1", "property": "relaxed structure and formation energy", "method": {"name": "r²SCAN+U (U = 1.4 eV on Ti)", "program": "dft", "known_error": "On oxides and halides with a U in our tests, it missed measured formation enthalpies by 0.03 eV per atom and volumes by 1% on average. Its competing phases and elements may have used any of our builds. Put on one zero, their energies agreed within 0.13 meV per atom in nine of ten, but about one magnetic run in fifty ended in another state."}, "notes": ["A learned potential took the relaxation's first steps, and DFT finished it. No distortion of lower symmetry was looked for, except any that an order of spins or orbitals brings, so the crystal may be unstable against one.", "The hull is built from a list of measured and predicted phases of these elements, in the same method. Most of those were relaxed by a learned potential and then loosely by DFT, which in a few left the potential's cell as it was.", "The energies of the metals with a U, and of O₂, F₂ and Cl₂, each have a shift that is fitted to measured formation enthalpies.", "A label such as Si1 counts that element's sites, in the structure's order.", "The formation energy is relative to bcc Na, Ti's fitted energy, diamond Si and O₂'s fitted energy.", "Its gap is called direct or indirect in the zone of the magnetic cell, which is twice as large as the crystal's primitive cell and folds its bands.", "In our tests on six oxides and oxyhalides of Ti or V with one d electron, the gap in r²SCAN with a U was 0.1 to 0.7 eV too narrow in three, but about 0.8 too wide in the three whose measured gaps are only 0.1 to 0.2 eV.", "r²SCAN+U can choose the wrong magnetic order, or give one to a crystal that really has none.", "A U can give moments to a compound with one d electron that really has none, as it does the metal SrVO₃, and VO₂, whose ions really pair.", "With a U, an order of the d orbitals can distort a crystal far more than it really does."], "caution": "Some of these results are doubtful; see the notes after them.", "values": {"formation_energy_eV_per_atom": -3.046, "energy_above_hull_meV_per_atom": 0, "band_gap_eV": 1.91, "gap_is_direct": false, "least_direct_gap_eV": 1.94, "density_g_per_cm3": 3.35, "volume_Å3_per_atom": 11.04, "magnetic_order": "antiferromagnetic", "kind_of_order_is_decided_in_this_method": true, "net_moment_μB_per_formula_unit": 0.0, "dimensions_of_bonding": 3, "is_polar": false, "nearest_neighbours_Å": {"Si–O": 1.59, "Ti–O": 1.94, "Na–O": 2.36}, "neighbours": {"Na": "8 O (6 at 2.36 to 2.47 and 2 at 2.80 to 2.93 Å) [3 more O at 3.46 to 3.56 Å]", "Ti": "6 O at 1.94 to 2.14 Å [TiO₆ octahedron, uneven bonds, angles 81 to 97°]", "Si1 and Si2": "4 O at 1.59 to 1.66 Å [SiO₄ tetrahedron, angles 105 to 118°]", "O1 and O6": "2 Si at 1.64 to 1.66 Å (140° apart) and 2 Na (1 at 2.43 to 2.47 and 1 at 2.80 to 2.93 Å)", "O2 and O5": "1 Si at 1.63 Å, 2 Ti at 2.07 to 2.14 Å and 1 Na at 2.41 to 2.42 Å", "O3 and O4": "1 Si at 1.59 to 1.61 Å, 1 Ti at 1.94 to 2.02 Å (Si–O–Ti 147 to 149°) and 1 Na at 2.36 to 2.44 Å"}, "shortest_distances_of_other_pairs_Å": {"Na–Si": 3.01, "Si–Si": 3.09, "Ti–Ti": 3.14, "Na–Ti": 3.21, "Ti–Si": 3.25}, "lowest_mixture_of_other_formulas": [{"formula": "Na2Si2O5", "space_group": "P2_1/c", "share_of_atoms": 0.45, "formation_energy_eV_per_atom": -2.81, "structure_is_from": "the Materials Project"}, {"formula": "Ti2SiO5", "space_group": "I4_1/amd", "share_of_atoms": 0.4, "formation_energy_eV_per_atom": -3.162, "structure_is_from": "our own calculations"}, {"formula": "SiO2", "space_group": "P3_221", "share_of_atoms": 0.15, "formation_energy_eV_per_atom": -3.12, "structure_is_from": "the Materials Project"}], "energy_above_that_mixture_meV_per_atom": -49}, "measured": ["Measured at 160 K: a = 5.299 Å, b = 6.540 Å, c = 6.600 Å, α = 84.70°, β = 77.70° and γ = 77.75° (Redhammer et al., Acta Crystallographica B, 2003; COD 2104040). The relaxed volume is 1.2% larger. In the measured cell, the relaxed fractional coordinates put every atom within 0.03 Å of its measured place.", "The calculation began from the structure of COD 2104030 (Redhammer et al., Acta Crystallographica B, 2003, doi:10.1107/S0108768103022018).", "Measurements find no magnetic order, by magnetic susceptibility (with the spins paired in singlets; quoted by Konstantinović et al., arXiv:cond-mat/0210191, 2002).", "Measured: volume 10.89 Å³/atom (130 K, diffraction).", "Measured: volume 10.88 Å³/atom (100 K, diffraction).", "Measured: volume 10.92 Å³/atom (180 K, diffraction)."], "structure": {"cell": {"a": 5.322, "b": 6.534, "c": 6.663, "alpha": 84.91, "beta": 77.48, "gamma": 77.77}, "sites": [["Na", "2i", 0.243, 0.1974, 0.2981], ["Ti", "2i", 0.255, 0.599, 0.9033], ["Si", "2i", 0.2419, 0.1219, 0.7941], ["Si", "2i", 0.2569, 0.7004, 0.3839], ["O", "2i", 0.0161, 0.1408, 0.657], ["O", "2i", 0.1505, 0.3048, 0.9605], ["O", "2i", 0.1909, 0.6086, 0.6141], ["O", "2i", 0.3022, 0.8866, 0.8898], ["O", "2i", 0.3546, 0.5355, 0.2002], ["O", "2i", 0.481, 0.8455, 0.3598]], "relaxed_in": "r²SCAN+U (U = 1.4 eV on Ti)", "before_relaxation": {"source": "a measured one from the Crystallography Open Database", "space_group": "C2/c", "cell": {"a": 9.7, "b": 8.883, "c": 5.306, "beta": 106.75}, "sites": [["Na", "4e", 0, 0.1982, 0.25], ["Ti", "4e", 0, 0.5982, 0.25], ["Si", "8f", 0.208, 0.089, 0.7594], ["O", "8f", 0.117, 0.4208, 0.1456], ["O", "8f", 0.1392, 0.2527, 0.6966], ["O", "8f", 0.1481, 0.0078, 0.9849]]}}, "notes_on_the_results": {"notes": ["The crystal's relaxation began in space group C2/c with 20 atoms in the primitive cell, and didn't keep that symmetry.", "Through its 8 O, Na shares edges with 2 Na, 3 Ti and 4 Si, and corners with 4 Si. Through its 6 O, Ti shares edges with 3 Na and 2 Ti, and corners with 6 Si. Through its 4 O, each Si shares edges with 2 Na, and corners with 2 Na, 3 Ti and 2 Si (Si–O–Si 140°).", "Another structure of this formula, a measured one (COD 2104030) in space group C2/c, lies 1 meV per atom above the crystal, which counts as a tie, and has nearly the same volume.", "Occupations of the d shells' natural orbitals, out of 1 for each spin, with U = 1.4 eV on Ti: Ti, majority 0.99, 0.23, 0.19, 0.11, 0.10 and minority 0.21, 0.18, 0.09 × 2, 0.07.", "The electrons with a U may settle in several states, and this is the lowest that a search found in this cell. The orbitals with a U have less symmetry than the starting structure, and the atoms were free to follow."]}, "run_times": {"relaxation_and_ground_state": ["r²SCAN+U single point, 8 runs (20 atoms): from 9 s (45 k-points, light settings) to 26 s (45 k-points, spin-polarised, light settings) on 4 vCPUs (AMD EPYC), summing to 2.5 min.", "r²SCAN+U single point, 19 runs (spin-polarised): from 8 s (20 atoms, 64 k-points, light settings) to 47 s (40 atoms, 98 k-points) on 16 vCPUs (AMD EPYC), summing to 5.4 min.", "r²SCAN+U search for the lowest filling of the orbitals, 2 runs (20 atoms, 12 k-points, spin-polarised, light settings): 3.1 to 3.6 min each on 4 vCPUs (AMD EPYC).", "r²SCAN+U search for the lowest filling of the orbitals (40 atoms, 8 k-points, spin-polarised, light settings): 18 s on 16 vCPUs (AMD EPYC).", "r²SCAN+U relaxation, 4 runs (spin-polarised): from 18 s (20 atoms, 48 k-points, 7 steps) to 2.9 min (40 atoms, 98 k-points, 13 steps) on 16 vCPUs (AMD EPYC), summing to 6.6 min.", "r²SCAN+U single point with band energies, 2 runs (40 atoms, 98 k-points, spin-polarised): 55 s (bands at 44 k-points) and 73 s (bands at 110 k-points) on 16 vCPUs (AMD EPYC).", "Together these used 4.5 vCPU-hours."]}}